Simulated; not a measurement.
{"material": "amorphous SiO₂/largely crystalline HfO₂ with an oxide layer of 50% In and 50% Th", "family": "dipole layers between amorphous silica and largely crystalline hafnia", "design": {"dopant": "Th", "codopant": "In", "share": 50}, "added_cations_1e14_per_cm2": {"In": 3.63, "Th": 3.63}, "method": "Learned potentials made this structure. NEP89 quenched the two films, and PET-MAD relaxed them, and then, with every mass set to 25 u, melted the middle of the stack at 5000 K, held it at 3200 K for 4.5 ps, cooled it to 1400 K in 9 ps and then to 100 K, and relaxed it. r²SCAN at 500 eV (PAW, Γ point, dipole correction) then relaxed it for up to 12 steps, towards 0.12 eV/Å. Atoms tagged 0 stayed where the potentials put them, and those tagged 2 moved as one body. The undoped stacks' and crystalline oxides' values were calculated beforehand in the DFT code, with the same PAW files. A threshold shift is the vacuum step of a blank, which is the same stack with a layer of HfO₂, less this stack's.", "check_against_measurements": "This method missed its check: for six elements, differences between mean shifts were 0.32 V off, where 0.25 was allowed and predicting no change gives 0.44. That supports a large change's direction, and not its size. The other quantities are unchecked. No measured shift was compared for In. No measured shift was compared for Th.", "limits": "There is no silicon channel, gate metal or fixed charge, and the layer was put at the interface by hand. The potentials have no explicit long-range electrostatics. PET-MAD's energies favour large dipoles more than r²SCAN's do, so it probably exaggerates differences between layers. The slab's free faces can set its gap. The melt's height is fixed by an assumed volume for each oxide, which the added thickness mostly repeats.", "note": "This is one small glass. Its step scatters from glass to glass by 0.6 to 1.2 V, depending on the layer, so only the mean of many is a prediction. A state's shares are as the DFT code divides it among the atoms, and another division would give other shares.", "zero_of_the_shifts": "The blank only adds HfO₂ to HfO₂, which should shift nothing, yet its vacuum step lies 0.26 ± 0.05 V from that of the stack with no layer, for an unknown cause. So the zero of these shifts is unsure by about that much, and those from the blank were mostly more negative than the measured ones. This layer's mean shift is negative from the blank and positive from the stack with no layer, so the calculation doesn't show which way it moves a threshold.", "threshold_shift_of_all_cells_V": {"mean": -0.2, "standard_error": 0.065, "cells": 126, "mean_from_the_stack_with_no_layer": 0.063}, "r2SCAN": {"vacuum_step_hafnia_less_silica_eV": -1.359, "slab_gap_eV": 3.432, "highest_filled_state_shares": {"O": 0.94, "Si": 0.0, "Hf": 0.02, "Th": 0.01, "In": 0.01}, "lowest_empty_state_shares": {"O": 0.55, "Si": 0.07, "Hf": 0.0, "Th": 0.01, "In": 0.37}, "threshold_shift_V": -0.644, "largest_force_left_eV_per_angstrom": 0.122, "dopants": {"In": {"effective_coordination_number": 4.88, "oxygen_bond_angstrom": 2.127, "share_of_its_oxygens_on_Si": 0.5, "share_of_its_oxygens_on_Hf": 0.55}, "Th": {"effective_coordination_number": 6.07, "oxygen_bond_angstrom": 2.365, "share_of_its_oxygens_on_Si": 0.58, "share_of_its_oxygens_on_Hf": 0.62}}, "Si_O_Si_bridges": 35, "oxygens_on_one_Si": 28, "O_O_bonds": 0}, "structure_from_the_learned_potentials": {"cell_angstrom": [10.5, 10.5, 30.0], "elements": "O O Si O Si Si Si O O O O Si O O O O O O O Si O Si O Si O Si Si O O Si O Si O O O O O Si O O Si O Si Si O O Si O O O O Si Si O O O Si O Si O O O O O O O O Si O Si Si O Hf O O Hf O Hf O O Hf O Hf O O O O O Hf Hf O O Hf O O O O Hf O O Hf O O O O O O O Hf Hf O O O O Hf O Hf O Hf Hf O O Hf Hf Hf O O Hf O O Hf O Hf O O O O Hf O Hf O O O O O O O O O Th Th In Th Th In O O O O In In O O O O O", "tags": "0111000110110110100101010110110110111100010001011111101100011000100111012211111112222121122112112121121111221221212222211222112122222111221121211111111111111111111111", "positions_angstrom": [[1.367, 3.552, 9.201], [1.048, 3.726, 11.85], [6.757, 4.989, 9.738], [2.768, 6.931, 17.862], [2.68, 0.043, 7.405], [1.785, 3.06, 7.704], [7.221, 2.867, 6.089], [4.183, 0.76, 12.692], [8.944, 8.753, 11.325], [1.906, 1.447, 7.637], [5.26, 0.634, 10.337], [3.186, 0.239, 13.88], [5.672, 4.278, 8.792], [9.936, 7.838, 14.584], [6.121, 8.953, 14.47], [3.459, 10.0, 8.751], [8.796, 3.078, 16.374], [0.466, 3.497, 6.779], [2.461, 7.602, 8.731], [0.623, 0.473, 12.328], [6.526, 1.433, 5.688], [0.525, 4.583, 13.136], [8.234, 2.994, 7.441], [6.743, 10.491, 10.592], [9.153, 5.465, 6.712], [1.779, 7.876, 16.948], [6.205, 8.821, 16.124], [6.089, 9.77, 6.922], [7.574, 3.851, 10.573], [4.439, 1.61, 11.355], [8.081, 5.749, 9.03], [10.492, 8.535, 10.856], [0.784, 1.34, 10.951], [5.876, 3.805, 6.302], [1.725, 0.824, 13.435], [6.586, 9.393, 11.793], [0.884, 2.485, 16.835], [1.565, 2.763, 10.665], [10.291, 7.312, 8.025], [7.688, 7.738, 7.5], [4.943, 3.433, 7.613], [7.095, 6.236, 20.068], [8.811, 6.591, 7.832], [9.366, 3.856, 6.559], [3.839, 0.305, 6.258], [3.832, 8.271, 10.875], [5.399, 0.698, 6.654], [4.562, 6.322, 14.142], [7.431, 3.608, 13.146], [7.398, 6.501, 13.031], [9.469, 5.136, 12.82], [8.008, 5.082, 13.587], [7.048, 2.831, 11.726], [5.242, 8.067, 8.712], [6.342, 6.192, 10.722], [1.358, 1.808, 20.101], [3.756, 8.474, 9.283], [8.5, 3.417, 5.17], [6.584, 8.789, 8.089], [3.139, 2.334, 10.72], [0.235, 3.601, 14.425], [1.533, 9.385, 7.109], [3.312, 3.668, 7.402], [7.314, 9.8, 9.138], [5.436, 2.835, 11.735], [0.505, 9.265, 9.502], [5.182, 1.82, 7.845], [8.453, 5.236, 19.61], [0.889, 9.288, 12.043], [10.4, 3.508, 16.041], [1.046, 8.33, 8.288], [0.051, 6.926, 10.857], [8.468, 9.631, 23.296], [4.97, 0.566, 24.823], [3.575, 0.85, 15.302], [9.26, 6.853, 16.273], [1.487, 9.398, 21.284], [3.975, 6.192, 16.019], [6.63, 9.267, 19.217], [7.04, 4.026, 19.065], [10.4, 8.147, 20.71], [10.215, 5.499, 23.014], [1.463, 4.38, 23.3], [3.218, 0.243, 23.011], [3.216, 5.49, 23.005], [8.396, 4.231, 21.144], [10.218, 0.248, 23.003], [8.603, 1.605, 20.81], [3.186, 2.838, 20.489], [6.717, 6.966, 24.396], [1.465, 0.565, 24.824], [10.339, 9.509, 19.295], [7.578, 1.244, 16.721], [1.463, 3.007, 24.774], [1.753, 9.452, 16.786], [2.2, 7.208, 15.536], [4.962, 3.008, 24.778], [10.216, 2.873, 20.756], [3.215, 2.964, 22.818], [7.95, 0.544, 14.994], [6.777, 2.643, 20.62], [8.464, 5.819, 24.83], [4.962, 9.437, 21.157], [1.437, 4.109, 21.124], [0.284, 7.417, 17.479], [8.434, 9.008, 21.153], [10.216, 8.222, 22.817], [6.716, 8.22, 22.813], [6.536, 8.056, 20.74], [10.217, 6.969, 24.402], [4.967, 5.817, 24.819], [6.767, 1.383, 18.954], [10.218, 2.972, 22.816], [9.778, 4.028, 19.187], [3.217, 6.964, 24.393], [3.217, 8.216, 22.809], [10.218, 1.715, 24.398], [6.718, 0.247, 23.006], [6.718, 1.713, 24.401], [5.025, 0.188, 19.157], [9.653, 6.372, 20.015], [8.468, 0.565, 24.824], [1.466, 9.63, 23.295], [3.217, 1.713, 24.402], [7.183, 4.377, 16.908], [5.12, 4.093, 21.067], [8.466, 8.26, 24.77], [3.132, 8.384, 20.634], [4.966, 8.258, 24.767], [8.469, 3.007, 24.772], [4.966, 4.375, 23.299], [6.718, 5.495, 23.008], [8.467, 4.382, 23.302], [4.891, 1.604, 20.674], [1.632, 7.041, 20.306], [5.472, 5.35, 17.395], [1.469, 8.259, 24.768], [4.968, 9.629, 23.295], [3.621, 1.682, 18.401], [5.212, 5.326, 19.417], [1.469, 5.818, 24.825], [0.07, 5.055, 16.566], [6.712, 2.968, 22.821], [4.69, 7.019, 20.296], [7.537, 1.308, 11.294], [3.332, 4.389, 19.228], [8.0, 5.338, 15.212], [7.776, 8.224, 16.282], [8.359, 5.759, 17.895], [5.092, 7.759, 12.649], [8.307, 9.438, 13.651], [3.946, 2.492, 16.446], [1.188, 0.587, 18.094], [1.174, 5.406, 18.785], [8.427, 10.423, 19.477], [6.114, 2.717, 16.5], [9.675, 0.511, 12.947], [3.296, 4.347, 16.138], [3.158, 9.092, 13.72], [8.501, 6.638, 11.211], [1.416, 7.81, 13.71], [3.256, 9.662, 19.134], [1.488, 5.827, 13.304], [5.079, 7.825, 16.624], [9.242, 0.759, 17.754], [6.073, 10.277, 16.917]]}, "structure_after_r2SCAN": {"cell_angstrom": [10.5, 10.5, 30.0], "elements": "O O Si O Si Si Si O O O O Si O O O O O O O Si O Si O Si O Si Si O O Si O Si O O O O O Si O O Si O Si Si O O Si O O O O Si Si O O O Si O Si O O O O O O O O Si O Si Si O Hf O O Hf O Hf O O Hf O Hf O O O O O Hf Hf O O Hf O O O O Hf O O Hf O O O O O O O Hf Hf O O O O Hf O Hf O Hf Hf O O Hf Hf Hf O O Hf O O Hf O Hf O O O O Hf O Hf O O O O O O O O O Th Th In Th Th In O O O O In In O O O O O", "tags": "0111000110110110100101010110110110111100010001011111101100011000100111012211111112222121122112112121121111221221212222211222112122222111221121211111111111111111111111", "positions_angstrom": [[1.367, 3.552, 9.201], [1.329, 3.617, 11.803], [6.671, 5.067, 9.765], [3.173, 6.83, 17.71], [2.68, 0.043, 7.405], [1.785, 3.06, 7.704], [7.221, 2.867, 6.089], [4.089, 0.893, 12.622], [9.113, 8.359, 11.27], [1.906, 1.447, 7.637], [5.341, 0.616, 10.352], [3.29, 0.173, 13.848], [5.672, 4.278, 8.792], [10.285, 7.708, 14.456], [6.441, 8.768, 14.325], [3.459, 10.0, 8.751], [9.164, 2.946, 16.206], [0.466, 3.497, 6.779], [2.461, 7.602, 8.731], [0.795, 0.345, 12.243], [6.526, 1.433, 5.688], [0.856, 4.453, 13.088], [8.234, 2.994, 7.441], [6.843, 10.527, 10.564], [9.153, 5.465, 6.712], [2.165, 7.724, 16.774], [6.546, 8.685, 15.976], [6.089, 9.77, 6.922], [7.616, 4.02, 10.625], [4.544, 1.658, 11.299], [8.081, 5.749, 9.03], [10.676, 8.388, 10.825], [1.17, 1.222, 10.919], [5.876, 3.805, 6.302], [1.718, 0.571, 13.548], [6.805, 9.449, 11.772], [1.274, 2.483, 16.789], [1.783, 2.707, 10.582], [10.291, 7.312, 8.025], [7.688, 7.738, 7.5], [4.943, 3.433, 7.613], [7.531, 6.032, 19.888], [8.811, 6.591, 7.832], [9.366, 3.856, 6.559], [3.839, 0.305, 6.258], [3.842, 8.29, 10.871], [5.399, 0.698, 6.654], [4.958, 6.167, 13.992], [7.688, 3.467, 13.119], [7.707, 6.279, 12.747], [9.776, 4.936, 12.738], [8.284, 4.946, 13.477], [7.184, 2.834, 11.679], [5.242, 8.067, 8.712], [6.072, 6.201, 10.667], [1.791, 1.614, 19.841], [3.756, 8.474, 9.283], [8.5, 3.417, 5.17], [6.584, 8.789, 8.089], [3.382, 2.442, 10.486], [0.604, 3.418, 14.321], [1.533, 9.385, 7.109], [3.312, 3.668, 7.402], [7.314, 9.8, 9.138], [5.579, 2.826, 11.763], [0.505, 9.265, 9.502], [5.182, 1.82, 7.845], [8.904, 5.072, 19.401], [1.058, 9.155, 11.993], [10.756, 3.398, 15.924], [1.046, 8.33, 8.288], [0.483, 6.804, 10.725], [8.926, 9.409, 23.029], [5.428, 0.344, 24.557], [3.712, 0.81, 15.259], [9.626, 6.752, 16.152], [1.958, 9.205, 21.019], [4.374, 6.07, 15.852], [7.106, 9.071, 18.947], [7.447, 3.839, 18.836], [10.862, 7.972, 20.444], [10.673, 5.277, 22.748], [1.921, 4.158, 23.033], [3.676, 0.021, 22.745], [3.674, 5.268, 22.739], [8.852, 4.036, 20.896], [10.676, 0.026, 22.737], [9.062, 1.417, 20.543], [3.647, 2.61, 20.22], [7.176, 6.744, 24.13], [1.924, 0.343, 24.558], [10.821, 9.369, 19.046], [7.968, 1.115, 16.527], [1.921, 2.785, 24.508], [2.097, 9.281, 16.503], [2.581, 7.023, 15.378], [5.42, 2.786, 24.512], [10.666, 2.69, 20.494], [3.673, 2.742, 22.551], [8.284, 0.404, 14.809], [7.222, 2.438, 20.376], [8.923, 5.597, 24.564], [5.412, 9.24, 20.877], [1.877, 3.904, 20.862], [0.688, 7.256, 17.331], [8.891, 8.832, 20.894], [10.674, 8.0, 22.551], [7.174, 7.998, 22.547], [6.987, 7.876, 20.479], [10.675, 6.747, 24.136], [5.425, 5.595, 24.553], [7.224, 1.197, 18.707], [10.676, 2.75, 22.55], [10.207, 3.876, 18.936], [3.676, 6.742, 24.126], [3.675, 7.994, 22.542], [10.676, 1.493, 24.131], [7.176, 0.025, 22.74], [7.176, 1.491, 24.135], [5.475, -0.021, 18.88], [10.098, 6.196, 19.804], [8.926, 0.343, 24.557], [1.925, 9.408, 23.029], [3.675, 1.491, 24.136], [7.556, 4.241, 16.733], [5.571, 3.879, 20.837], [8.924, 8.038, 24.503], [3.575, 8.181, 20.338], [5.424, 8.036, 24.501], [8.927, 2.785, 24.505], [5.424, 4.153, 23.032], [7.176, 5.273, 22.741], [8.925, 4.16, 23.035], [5.361, 1.398, 20.422], [2.067, 6.835, 20.08], [5.856, 5.203, 17.192], [1.927, 8.037, 24.502], [5.426, 9.407, 23.029], [4.032, 1.543, 18.23], [5.65, 5.134, 19.223], [1.927, 5.596, 24.559], [0.399, 4.965, 16.359], [7.17, 2.746, 22.554], [5.144, 6.831, 20.066], [7.669, 1.389, 11.084], [3.784, 4.204, 19.018], [8.315, 5.276, 15.067], [8.126, 8.125, 16.125], [8.737, 5.631, 17.723], [5.336, 7.644, 12.439], [8.583, 9.238, 13.517], [4.333, 2.445, 16.319], [1.644, 0.443, 17.816], [1.642, 5.194, 18.532], [8.9, 10.24, 19.204], [6.483, 2.597, 16.284], [9.756, 0.383, 12.57], [3.562, 4.272, 16.088], [3.441, 9.046, 13.636], [9.025, 6.216, 11.09], [1.753, 7.723, 13.607], [3.703, 9.483, 18.85], [1.767, 5.728, 13.216], [5.434, 7.699, 16.518], [9.675, 0.572, 17.453], [6.385, 10.162, 16.733]]}, "run_times": ["melt and quench of 2 cells with the learned potential PET-MAD, 64 runs (166 atoms): 2,127 to 7,478 s each on 4 vCPUs (AMD EPYC, Intel Xeon).", "r²SCAN relaxation, 128 runs (166 atoms): 109 to 1,569 s each on 16 vCPUs (AMD EPYC, Intel Xeon).", "HSE06 single point, 4 runs (166 atoms): 486 to 1,029 s each on 16 vCPUs (AMD EPYC, Intel Xeon)."]}